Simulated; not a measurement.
{"formula": "LiNbCoGa", "space_group": "F-43m", "property": "refractive index and optical absorption", "method": {"name": "r²SCAN by independent particles, moved to HSE06's gap, without excitons, local fields, phonons or spin–orbit coupling", "program": "dft", "known_error": "In our tests on 54 crystals with direct gaps over 1.2 eV, it missed the refractive index measured below the gap by 3% on average, while Abbe numbers were about a quarter too high, and absorption near the edge was often only half the measured."}, "notes": ["The onsets share the error of HSE06's gap. In our tests on eight compounds of Cr, Fe, Co or Ni without moments, HSE06's gap was always wider than the measured one, by 0.5 to 2.3 eV, about as much as it lay above plain r²SCAN's.", "Coordinates of k are in the reciprocal axes of the conventional cell.", "The remaining notes are on the crystal's structure and ground state.", "In an intermetallic compound, boride, carbide or silicide of a transition metal, the gap in r²SCAN can be too wide as well as too narrow."], "caution": "Some of these results are doubtful; see the notes after them.", "values": {"refractive_index_at_long_wavelengths": 4.7, "electronic_permittivity": 22.1, "refractive_index_at_589_nm": 7.48, "abbe_number": null, "onset_of_direct_absorption_at_1_per_μm_eV": 1.7, "onset_above_band_gap_eV": 0.36, "onset_of_direct_absorption_at_10_per_μm_eV": 2.07, "direct_absorption_at_589_nm_per_μm": 12, "efficiency_of_an_ideal_solar_cell_0.5_μm_thick_by_direct_absorption_percent": 21.2}, "structure": {"cell": {"a": 5.884}, "sites": [["Li", "4a", 0, 0, 0], ["Nb", "4c", 0.25, 0.25, 0.25], ["Co", "4b", 0.5, 0.5, 0.5], ["Ga", "4d", 0.75, 0.75, 0.75]], "relaxed_in": "r²SCAN", "starting_structure": "a calculated one from the Alexandria database"}, "ground_state": {"method": "r²SCAN", "program": "dft", "energy_above_hull_meV_per_atom": 0, "magnetic_order": "none"}, "notes_on_the_results": {"notes": ["Every transition is moved up by 0.33 eV, which makes the least direct gap 1.69 eV, as in HSE06. The band gap in HSE06 is 1.34 eV, and without phonons nothing is absorbed between the two.", "The transition across r²SCAN's least direct gap, at a point near k = (1, 0.37, 0), is weak: its Kane energy 2|p|²/m is 0.28 eV, as a mean over polarisations. The first transition at that point whose mean Kane energy is 1 eV or more lies 0.56 eV higher.", "Up to 9 eV, the mean ε₂, smoothed by 0.1 eV, has peaks of 67 at 2.5 eV, 17 at 4.2 eV and 12 at 6.2 eV.", "Light of 589 nm lies above the direct gap, so the index there is the real part of a complex one, which we haven't tested and which can change fast with the wavelength. The index rises by 0.3554 from 656 to 486 nm, for an Abbe number of 18.4, which doesn't count, since the crystal absorbs at or near those wavelengths.", "Sunlight (AM1.5G) offers 34.9 mA/cm² above the band gap of 1.34 eV, of which a film 500 nm thick on a mirror, with no reflection at its front, absorbs 22.3 by direct transitions. With only the radiative loss of a perfect absorber with that gap, a film's efficiency would be 21.2%. With so indirect a gap a real film also absorbs with a phonon's help, as silicon does, and could be far more efficient."]}, "run_times": {"this_property": ["HSE06 single point with band energies (4 atoms, 7×7×7 k-mesh, bands at 4 k-points): 9 s on 16 vCPUs (AMD EPYC).", "r²SCAN single point with independent-particle optics (4 atoms, 7×7×7 k-mesh, 46 bands, k·p interpolation between the k-points): 34 s on 4 vCPUs (Intel Xeon).", "r²SCAN single point with independent-particle optics (4 atoms, 7×7×7 k-mesh, 1 k-point for the optics, 16 empty bands): 12 s on 4 vCPUs (Intel Xeon).", "Together these used 5.5 vCPU-minutes."]}}